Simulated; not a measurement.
{"formula": "HfAu", "space_group": "P4/nmm", "property": "relaxed structure and ground state", "method": {"name": "MS2", "program": "VASP 6.6.1", "in_general": "The crystal is relaxed with density functional theory in VASP, a plane-wave PAW code, using MS2, a meta-GGA functional, with spin. DFT starts from a learned potential's guess (PET-MAD or PET-OMat) where that lies near the starting structure, and from the starting structure too where the guess goes far. A few collinear magnetic orders are tried wherever a moment survives, and the relaxation keeps the starting symmetry unless such an order lowers it. All this is at 0 K, for perfectly ordered crystals, without zero-point energy, spin–orbit coupling, a Hubbard U or long-range dispersion forces. VASP gives the energies, forces and stresses, and our own optimiser moves the atoms and the cell, with the stress corrected for the finite cutoff. In our tests, runs on one structure settled in states up to 0.17 eV per atom apart, and volumes were up to 8% too small."}, "structure": {"origin_choice": 2, "cell": {"a": 3.452, "c": 6.282}, "sites": [["Hf", "2c", 0.25, 0.25, 0.1477], ["Au", "2c", 0.25, 0.25, 0.626]], "relaxed_in": "MS2", "starting_structure": "a calculated one from the Materials Project", "before_relaxation": {"space_group": "P4/nmm", "origin_choice": 2, "cell": {"a": 3.484, "c": 6.321}, "sites": [["Hf", "2c", 0.25, 0.25, 0.1484], ["Au", "2c", 0.25, 0.25, 0.6286]]}}, "values": {"volume_Å3_per_atom": 18.71, "density_g_per_cm3": 16.66, "formation_energy_eV_per_atom": -0.572, "band_gap_eV": 0.0, "magnetic_order": "none"}, "notes_on_the_results": {"notes": ["Relaxed HfAu: space group P4/nmm, 4 atoms in the primitive cell, 18.71 Å³ per atom, 16.66 g/cm³", "Neighbours: Hf has 6 Au (4 at 2.83, 1 at 3.00 and 1 at 3.28 Å) and 8 Hf (4 at 3.07 and 4 at 3.45 Å). Au has 6 Hf (4 at 2.83, 1 at 3.00 and 1 at 3.28 Å) and 4 Au at 2.91 Å.", "Formation energy: −0.572 eV per atom, from hcp Hf (space group P6_3/mmc) and fcc Au (space group Fm-3m).", "Magnetism: no moments. No lower state came from starting with parallel spins.", "Band gap (MS2): none, so it is a metal. The density of states at the Fermi level, averaged over about 0.1 eV, is 0.48 per eV per atom."]}, "run_times": {"this_calculation": ["VASP, MS2 single point, 3 runs (4 atoms, light settings): from 37 s (294 k-points) to 79 s (294 k-points, spin-polarised) on 4 vCPUs (AMD EPYC), summing to 2.7 min.", "The learned potential PET-OMat, finite-difference Hessian to precondition DFT's relaxation, 2 runs (4 atoms): 7 to 8 s each on 4 vCPUs (Intel Xeon).", "VASP, MS2 relaxation (4 atoms, 294 k-points, 4 steps): 3.3 min on 4 vCPUs (AMD EPYC).", "VASP, MS2 relaxation (4 atoms, 1,440 k-points, 3 steps): 3.4 min on 16 vCPUs (AMD EPYC).", "VASP, MS2 single point with band energies (4 atoms, 576 k-points, bands at 160 k-points): 5.0 min on 4 vCPUs (AMD EPYC).", "Together these used 99 vCPU-minutes."]}}